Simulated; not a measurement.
{"formula": "CrMnFeSi", "space_group": "F-43m", "property": "optical response and colour of a metal", "method": {"name": "r²SCAN", "program": "dft", "known_error": "In our tests on 21 metals, its reflectance near 633 nm missed the measured one by 4 percentage points in the median, but by 19 to 28 in copper, TiN and AuAl₂, and in an earlier test by 38 in VN."}, "notes": ["The spectrum is that of independent particles, without local fields or spin–orbit coupling. The free electrons' damping isn't calculated, but taken as 0.1 eV. The transitions between bands are smeared by 0.1 eV, and their lifetimes, which would smooth peaks and dips, are left out.", "A reflectance is a flat surface's at normal incidence, and the colour is that of its mirror reflection in daylight. They and ε are means over polarisations. The film is free-standing and has that mean ε, and the sunlight is AM1.5G. The sphere is far smaller than the wavelength, and a value for a range is a mean over photon energy. The dip is the lowest clear local minimum from 390 to 750 nm, and its place is only rough.", "These are the figures of the magnetic order that is given, and can change much with that order. The plasma energy and colour can be far off if the moments are false.", "The lowest plasmon is taken as the first energy at which ε₁ rises through zero with an ε₂ under 2, or under 5 if that zero is sharp. The strongest peak of energy loss can lie far higher. Over 8 eV ε₁ often grazes zero, so the plasmon can be many eV wide, and another zero could have counted. Its energy hasn't been tested against measurement.", "The remaining notes are on the crystal's structure and ground state.", "r²SCAN puts the magnetic metals Cr, Fe and Co too low in energy beside many of their compounds, so one that has been made can seem unstable, most of all where that element is among its competing phases.", "r²SCAN can give a metal moments that are too large, or that the real one lacks, and can choose the wrong order."], "values": {"unscreened_plasma_energy_of_free_electrons_eV": 2.35, "lowest_plasmon_eV": 9.71, "interband_onset_eV": null, "reflectance_percent": {"450 nm": 63, "550 nm": 57, "633 nm": 57, "650 nm": 56}, "permittivity_at_633_nm": {"ε1": 28, "ε2": 33}, "dip_in_reflectance": {"wavelength_nm": 510, "reflectance_percent": 56}, "interband_ε2": {"0.5 eV": 30, "0.75 eV": 19, "1 eV": 25, "1.25 eV": 26, "1.5 eV": 24, "2 eV": 37, "3 eV": 36, "5 eV": 8.0}, "colour_CIELAB": {"L*": 81, "a*": 4, "b*": -4, "C*": 5}, "sunlight_absorbed_by_an_opaque_piece_percent": 44, "daylight_through_a_10_nm_film_percent": 11, "absorption_of_a_small_sphere_in_water_um2_per_um3": {"400 to 700 nm": 6.1, "700 to 1350 nm": 2.6}, "mean_interband_ε2_from_800_to_2500_nm": 24}, "structure": {"cell": {"a": 5.568}, "sites": [["Cr", "4a", 0, 0, 0], ["Mn", "4c", 0.25, 0.25, 0.25], ["Fe", "4d", 0.75, 0.75, 0.75], ["Si", "4b", 0.5, 0.5, 0.5]], "relaxed_in": "r²SCAN", "starting_structure": "a calculated one from the Open Quantum Materials Database"}, "ground_state": {"method": "r²SCAN", "program": "dft", "energy_above_hull_meV_per_atom": 177, "magnetic_order": "ferrimagnetic"}, "notes_on_the_results": {"notes": ["The mean ε₁ first rises through zero at 0.45 eV, but with an ε₂ of 40 that is too damped to count as a plasmon. The lowest zero that is sharp, or has little loss, is the plasmon at 9.71 eV.", "Up to 8 eV, the mean ε₂ of the transitions between bands has local peaks of 42 at 2.1 eV and 41 at 2.7 eV. It is already over 1 at 0.3 eV, the lowest energy that is looked at, so no onset is given. A clear window, in which it stays under 1 just above the plasmon, is looked for only where the plasmon lies under 5 eV.", "The absorption of a small sphere of it in water has no strong, clear peak between 0.5 and 5 eV, but rises to 66 μm² per μm³ by 5 eV. The sphere's plasmon needs ε₁ near −3.5 and a small ε₂."]}, "run_times": {"this_property": ["r²SCAN single point with independent-particle optics (4 atoms, 5,488 k-points, 57 bands, k·p interpolation between the k-points, spin-polarised): 87 s on 4 vCPUs (AMD EPYC)."]}}